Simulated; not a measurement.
{"formula": "VRh3", "space_group": "P6_3/mmc", "property": "orbital make-up of the electronic states", "method": {"name": "r²SCAN, with Löwdin's projections of the states", "program": "our DFT code", "known_error": "In our tests on 61 crystals, our DFT code and VASP agreed within 0.05 eV on a centre and 1 point on a share nine times in ten, but another choice of orbitals often changes a share by 10 to 60% of itself, and typically moves a centre by 0.1 eV, or by 0.3 for an early metal's d and 0.7 for a metal's p."}, "notes": ["Our DFT code projects the states on free atoms' orbitals, made orthogonal by Löwdin's method, and our own script averages over energy, so counts and shares are approximate.", "A shell's centre is the mean energy of the middle 80% of its filled states, over all its element's atoms, and its marks are the means around their 10% and 90% points. Its count includes its share of the bonds, so a formally empty shell has one too.", "Energies are from the Fermi level, and states are counted down to −12 eV, or −17 for V 3d. A shell may have gaps between its marks, so its centre is a mean and needn't be a level. Weight in a distant band can pull a mark far out, and the centre too.", "Densities of states are of both spins, and are converged to about 5%, except beside narrow peaks and in dips. Those at the Fermi level are averaged over about 0.1 eV, so beside a steep edge they take in its tail.", "The rest of the states lies in shells that aren't named, such as most elements' outer s, or in no orbital, as between the atoms. Most metals' empty p shells aren't projected on, so their neighbours' counts and shares take in part of that weight."], "structure": {"cell": {"a": 5.379, "c": 4.281}, "sites": [["V", "2c", "1/3", "2/3", 0.25], ["Rh", "6h", 0.8324, 0.6648, 0.25]], "relaxed_in": "r²SCAN", "starting_structure": "a calculated one from the Materials Project"}, "values": {"filled_shells": {"V 3d": {"electrons_per_atom": 3.8, "centre_eV": -2.23, "lower_mark_eV": -5.1, "upper_mark_eV": -0.4}, "Rh 4d": {"electrons_per_atom": 8.2, "centre_eV": -3.25, "lower_mark_eV": -5.4, "upper_mark_eV": -1.0}}, "states_at_the_fermi_level_per_eV_per_atom": 0.58, "mean_states_per_eV_per_atom_in_ranges_from_the_fermi_level": {"−1.5 to 0 eV": 1.06, "−0.3 to 0 eV": 0.64, "0 to 0.3 eV": 0.59, "0 to 1.5 eV": 1.21}, "shares_at_the_fermi_level_percent": {"Rh 4d": 68, "V 3d": 22, "the rest": 11}, "states_at_the_fermi_level_per_eV_per_atom_of_its_element": {"V 3d": 0.5, "Rh 4d": 0.52}}, "ground_state": {"method": "r²SCAN", "program": "our DFT code", "energy_above_hull_meV_per_atom": 0, "magnetic_order": "none"}, "notes_on_the_results": {"notes": ["Within 1.5 eV of the Fermi level the density of states, per eV and atom and averaged over about 0.1 eV, is highest (1.80) at +1.40 eV. Within 1.5 eV of the Fermi level it is lowest (0.58) at the Fermi level."]}, "run_times": {"this_property": ["Our DFT code, r²SCAN single point with density of states (8 atoms, 8×8×8 k-mesh, 2,940-point k-mesh for the density of states): 31 s on 4 vCPUs (AMD EPYC)."]}}